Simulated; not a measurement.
{"property": "capture of carriers at a defect's level", "host": "wurtzite GaN", "formula": "GaN", "space_group": "P6_3mc", "defect": "Li on a site of Ga next to Mn on a site of Ga", "symbol": "Li_Ga–Mn_Ga", "level": "(-2/-3)", "series": ["Capture at the levels of Li_Ga–Mn_Ga in wurtzite GaN", "Capture at the (-2/-3) level of Li_Ga in wurtzite GaN, alone and with a neighbouring defect", "Capture at the (-2/-3) level of Mn_Ga in wurtzite GaN, alone and with a neighbouring defect"], "method": "Every value is calculated by DFT, and not measured, in our plane-wave PAW DFT code. Each is under its method's name: the screened hybrid HSE06; DD-r²SCAN, which is r²SCAN with a share of 1/ε∞ = 0.184 of unscreened exact exchange; the middle-range hybrid HISS; or plain r²SCAN, whose gap is too narrow. The cell has 156 sites, on r²SCAN's lattice, with one mean-value k-point and smooth cutoffs centred on 480 eV (HSE06 and HISS) and 510 eV (DD-r²SCAN and r²SCAN). Each charge's start came from a search of many sites, shapes and spins in r²SCAN and HSE06, on an earlier build. HSE06 relaxed those starts. To find two states that a downhill path joins, one charge's structure is then given the other charge and relaxed. Each method relaxed both states at those spins, and followed each along the line through the minima, with closed shells kept unpolarised. Lower electronic states were searched for at both minima's structures, and not at the other points. The points take a looser SCF tolerance than the default, which moved a test's energy by under 0.2 meV. Where the carrier leaves its orbital on the defect, the difference of the two curves is extended as a straight line. Levels have Kumagai and Oba's correction (Phys. Rev. B 89, 195205), and count from that method's own band edges. The ions beyond the cell are added, as a second vibration that a point charge displaces, to the relaxation energies, Huang–Rhys factors, light, barriers and cross-sections. Cross-sections follow Alkauskas, Yan and Van de Walle (Phys. Rev. B 90, 075202), on each method's anharmonic curves. All take HSE06's electron–phonon coupling with the bands within 26 meV of the edge, uncorrected for the cell's charge, and a point charge's Sommerfeld factor at HSE06's harmonic mean mass. That analysis is by our own code. There is no spin–orbit coupling, dispersion term, vibrational entropy or narrowing of the gap by vibrations.", "lab_check": {"result": "This kind missed most of the marks that were set before it was compared with measurements. Only its levels passed. The figures are HSE06's, mostly for Si, Ge and GaN, and no gate oxide or silicon nitride was checked.", "levels": "Passed in HSE06 and DD-r²SCAN, and missed in the other two. 55 of 57 were found, and missed by 0.13 eV on average (10% of the gap), and by up to 0.67. DD-r²SCAN's missed by 0.13, HISS's by 0.18 and r²SCAN's by 0.28. Differences within a host missed by 0.14 eV, which is 90% of their mean size, though those over 0.2 eV had the right sign in 93% of pairs. The only three in oxides (Ga₂O₃ and ZnO) were all about 0.4 eV too shallow (34 to 71% of their depth). HSE06's gaps of GaN and AlN are 8% too narrow, and the other hybrids' 5 to 16% too wide. Oxides' gaps may be further off.", "relaxation_energies": "Missed. 20 were too large by 0.17 eV on average (53% of the measured mean), as an offset and not a factor, and the other hybrids' were larger still. In GaN about 0.07 eV of that comes from how the measured ones are defined. Changes within a host were good to 28%, and those over 0.1 eV had the right sign in 96% of pairs. Ten phonon energies were 37% too low, largely as they leave out the ions beyond the cell.", "light": "Missed. All 16 energies were too low, by 0.45 eV on average (17%; DD-r²SCAN's missed by 12% and HISS's by 11%) and by up to 1.3 in ZnO, though changes over 0.2 eV within a host all had the right sign. Ten widths in GaN were within 11% on average, but their order was unreliable.", "cross_sections": "Missed badly. 30 of 44 got a value. The 16 that release under three times their relaxation energy were off by a median factor of 10, and by up to 10⁵. The other 14 were off by a median factor of about 6,000, and by up to 10¹⁰ or more, nearly all too low, as were all 7 at attractive centres.", "barriers": "Missed. The cross-sections' own had a value for only 11, which missed by 0.02 eV on average, or as much as their size. Of the 16 classical barriers on the curves, 8 were under 0.1 eV, and the rest were 0.12 to 2.3 eV. So a high barrier or a small cross-section here doesn't show that the real capture is slow."}, "known_error": "A random sample, of 69 levels of 25 defects, was repeated in HSE06 in a cell about twice as large, at one k-point. In gaps over 2 eV the levels moved by 0.3% of the gap on average, the relaxation energies by 1.5% of their mean and the barriers by 5% of theirs. In narrower gaps those were 1.3%, 7% and 27%, the last mostly in a few cases. Cross-sections typically moved under twofold, but at worst by over 10⁵ (in Ge). By the later, fuller set of those repeats, about one in nine distances between the minima, and one in seven Huang–Rhys factors, moved by 10% or more. Searching 26 crossings in all coordinates changed their barriers by about 20% of their mean, and lowered 5 by over 0.1 eV. In a small cell, VASP's HSE06 repeated 172 sums of the two relaxation energies to 0.3% of their mean in the wider gaps, and to 0.5% in the narrower. In one more it ended in another electronic state, and was 55% higher. A barrier that rests on an extended curve is rough. Searching 61 defects again, with three times the random moves, found a lower state at 7 of their 183 stable charges (4%).", "definitions": "Q is the mass-weighted distance along the straight line from the higher charge's minimum (x = 0) to the lower's (x = 1). A charge's relaxation energy is its energy at the other's structure above its own minimum. Its phonon energy is from the cell's curvature along Q about that minimum, and its Huang–Rhys factor counts the phonons in its relaxation. A barrier on the curves is the least classical energy at which the two states meet, with the carrier at its band's edge. Tunnelling or a crossing off the line can make a real activation energy far lower, and a repulsive centre's field adds to it. Marcus's is (released − λ)²/4λ, for the mean relaxation energy λ, where the two are within twofold. A capture is inverted if it releases more than the final charge's relaxation energy. Light's energies are vertical ones, between the level and that band's edge. They're given where they lie in the gap and both charges keep the carrier on the defect, and don't show that it glows. A width is at half height, for a Gaussian. It takes one vibration along the line for all those in the cell, and so is narrower than they would give wherever soft and stiff ones both take part. A cross-section is for direct capture by many phonons alone, into one final structure, and is the coefficient over √(3kT/m), with the density-of-states mass. It leaves out capture through excited or hydrogen-like states, other vibrations, Auger capture and light, so a real one can be far larger. The carrier is taken to be in its band, though many oxides trap holes by themselves. A host's atom between the sites, with an empty site beside it, has sometimes just swung aside by about 1 Å, with its bonds whole. A small v is a vacancy.", "notes_with_values_in_HSE06_unless_they_name_another_method": ["Some of these results are doubtful; see the notes after them."], "band_gap_eV": {"HSE06": 3.21, "DD-r²SCAN": 3.69, "HISS": 4.06, "r²SCAN": 2.36}, "level_above_valence_band_eV": {"HSE06": 2.92, "DD-r²SCAN": 3.08, "HISS": 3.05, "r²SCAN": 2.69}, "distance_between_the_minima_u½Å": {"HSE06": 1.45, "DD-r²SCAN": 1.4, "HISS": 1.4, "r²SCAN": 1.4}, "longest_move_of_an_atom_Å": {"HSE06": 0.2, "DD-r²SCAN": 0.19, "HISS": 0.2, "r²SCAN": 0.19}, "part_of_each_relaxation_energy_from_ions_beyond_the_cell_eV": 0.14, "states": [{"charge": -2, "net_spin_μB": 4, "structure_in_HSE06": "One Li lies on a 4-fold site of Ga, with 4 N at 2.02 to 2.16 Å. One Mn lies on a 4-fold site of Ga, with 4 N at 1.85 to 2.04 Å. Those two atoms are 3.07 Å apart.", "relaxation_energy_eV": {"HSE06": 0.7, "DD-r²SCAN": 0.68, "HISS": 0.71, "r²SCAN": 0.63}, "phonon_energy_meV": {"HSE06": 50, "DD-r²SCAN": 51, "HISS": 53, "r²SCAN": 48}, "Huang_Rhys_factor": {"HSE06": 13.0, "DD-r²SCAN": 12.0, "HISS": 12.0, "r²SCAN": 12.0}}, {"charge": -3, "net_spin_μB": 5, "structure_in_HSE06": "One Li lies on a 4-fold site of Ga, with 4 N at 1.98 to 2.06 Å. One Mn lies on a 4-fold site of Ga, with 4 N at 2.00 to 2.11 Å. Those two atoms are 3.11 Å apart.", "relaxation_energy_eV": {"HSE06": 0.76, "DD-r²SCAN": 0.75, "HISS": 0.83, "r²SCAN": 0.64}, "phonon_energy_meV": {"HSE06": 49, "DD-r²SCAN": 50, "HISS": 53, "r²SCAN": 46}, "Huang_Rhys_factor": {"HSE06": 14.0, "DD-r²SCAN": 14.0, "HISS": 15.0, "r²SCAN": 12.0}}], "electron_capture": {"reaction": "Li_Ga–Mn_Ga(-2) + e⁻ → Li_Ga–Mn_Ga(-3)", "centre": "repulsive", "energy_released_eV": {"HSE06": 0.29, "DD-r²SCAN": 0.61, "HISS": 1.01, "r²SCAN": -0.32}, "barrier_on_the_curves_eV": {"HSE06": 0.07, "DD-r²SCAN": 0.01, "HISS": 0.01}, "Marcus's_barrier_eV": {"HSE06": 0.07, "DD-r²SCAN": 0.0, "HISS": 0.02, "r²SCAN": 0.36}, "emitted_light_eV": {"HISS": 0.18}, "absorbed_light_that_frees_the_carrier_eV": {"HSE06": 0.99, "DD-r²SCAN": 1.29, "HISS": 1.72, "r²SCAN": 0.31}, "direct_multiphonon_cross_section_at_300_K_cm²": {"HSE06": 3.1e-19, "DD-r²SCAN": 3.3e-18, "HISS": 3.6e-18, "r²SCAN": "under 1e-24"}, "its_range_among_the_hybrids_in_decades": 1.1, "in_HSE06": {"coupling_eV_per_u½Å": 0.035, "coupling_taken_at": "Li_Ga–Mn_Ga(-3)", "Sommerfeld_factor_at_300_K": 0.0017, "coefficient_at_300_K_cm³_per_s": 8.2e-12, "cross_section_cm²": {"150 K": 2.8e-20, "450 K": 1.1e-18}, "its_activation_energy_near_300_K_eV": 0.08}}, "hole_capture": {"reaction": "Li_Ga–Mn_Ga(-3) + h⁺ → Li_Ga–Mn_Ga(-2)", "centre": "attractive", "energy_released_eV": {"HSE06": 2.92, "DD-r²SCAN": 3.08, "HISS": 3.05, "r²SCAN": 2.69}, "barrier_rests_on_an_extended_curve_in": "HSE06, DD-r²SCAN, HISS and r²SCAN", "barrier_on_the_curves_eV": {"HSE06": "over 2.5", "DD-r²SCAN": "over 2.5", "HISS": "over 2.5"}, "Marcus's_barrier_eV": {"HSE06": 1.64, "DD-r²SCAN": 1.96, "HISS": 1.68, "r²SCAN": 1.64}, "emitted_light_eV": {"HSE06": 2.22, "DD-r²SCAN": 2.4, "HISS": 2.34, "r²SCAN": 2.05}, "its_width_at_0_K_eV": {"HSE06": 0.44, "DD-r²SCAN": 0.44, "HISS": 0.44, "r²SCAN": 0.43}, "absorbed_light_that_frees_the_carrier_eV": {"HISS": 3.88}, "doubts_on_the_cross_section": "In HSE06 the capture releases over three times its relaxation energy, where one vibration gives far too little, and other routes usually take over. An attractive centre often captures much faster through its hydrogen-like states.", "direct_multiphonon_cross_section_at_300_K_cm²": {"HSE06": "under 1e-24", "DD-r²SCAN": "under 1e-24", "HISS": "under 1e-24", "r²SCAN": "under 1e-24"}, "in_HSE06": {"coupling_eV_per_u½Å": 0.065, "coupling_taken_at": "Li_Ga–Mn_Ga(-2)", "Sommerfeld_factor_at_300_K": 35.0}}, "agreement_between_methods": {"the_level_lies": {"in the gap's upper half": "HSE06, DD-r²SCAN and HISS", "outside the gap": "r²SCAN"}, "the_lower_barrier_on_the_curves_is": {"the electron's": "HSE06, DD-r²SCAN, HISS and r²SCAN"}, "the_electron's_capture_is": {"not inverted": "HSE06, DD-r²SCAN and r²SCAN", "inverted": "HISS"}, "the_hole's_capture_is": {"inverted": "HSE06, DD-r²SCAN, HISS and r²SCAN"}, "range_of_λ_among_the_hybrids_as_percent_of_its_mean": 8}, "atoms_in_HSE06": {"orbital_that_takes_the_carrier": "By Löwdin's projections at x = 0.5 and one k-point, which can make like atoms differ, it has 39% on Mn1 (mostly d), 29% on N1 (mostly p), 7% on N5 (mostly p) and 7% on N6 (mostly p), and 2% on the half of the atoms that is furthest from the defect.", "bonds_and_near_distances_that_change_most_Å_from_-2_to_-3": ["N1–Li1 2.161 → 1.979", "N1–Mn1 1.847 → 2.002", "N2–Mn1 1.990 → 2.082", "N5–Mn1 2.037 → 2.109", "N6–Mn1 2.038 → 2.108", "Ga1–N1 1.888 → 1.842"], "columns": "atom | place at x = 0, in Å from the defect's middle | move to x = 1, in Å | moments at x = 0 and 1, in μB | Bader charges likewise", "nearest_atoms": ["Li1 | -0.77 0.45 1.25 | 0.02 -0.01 0.02 | 0.00 0.01 | 0.87 0.87", "Mn1 | 0.77 -0.45 -1.25 | 0.03 -0.02 -0.02 | 3.71 4.39 | 1.53 1.31", "N1 | 1.01 -0.58 0.58 | -0.11 0.07 0.16 | -0.07 0.09 | -1.59 -1.76", "N2 | -0.81 0.47 -2.02 | -0.06 0.04 0.01 | 0.06 0.07 | -1.70 -1.73", "N3 | -2.42 -0.52 0.59 | -0.02 0.00 0.01 | 0.00 0.00 | -1.73 -1.73", "N4 | -0.75 2.36 0.59 | -0.01 0.02 0.01 | 0.00 0.00 | -1.73 -1.73", "N6 | 0.81 -2.36 -1.95 | 0.02 -0.08 -0.06 | 0.04 0.07 | -1.68 -1.73", "N7 | -0.75 0.43 3.29 | -0.02 0.01 0.04 | -0.01 0.00 | -1.73 -1.73"]}, "curves_in_HSE06": {"columns": "x | Q in u½Å | the cell's energy in eV above its own minimum, of Li_Ga–Mn_Ga(-2) | of Li_Ga–Mn_Ga(-3). Brackets mark a point that the curve leaves out, as one charge's electrons are changing their state there or before it, and a dash one that wasn't obtained.", "points": ["-1.90 | -2.77 | 2.602 | –", "-1.42 | -2.06 | 1.408 | –", "-0.95 | -1.38 | 0.613 | (2.315)", "-0.48 | -0.70 | 0.152 | 1.368", "0.00 | 0.00 | 0.000 | 0.619", "0.25 | 0.36 | 0.038 | 0.346", "0.50 | 0.73 | 0.148 | 0.152", "0.75 | 1.09 | 0.323 | 0.038", "1.00 | 1.45 | 0.556 | 0.000", "1.48 | 2.15 | 1.138 | 0.136", "2.01 | 2.93 | (1.936) | 0.593", "2.56 | 3.73 | – | 1.397", "3.14 | 4.57 | – | 2.603"]}, "host_crystal": {"primitive_cell_Å": ["3.1839 0.0000 0.0000", "-1.5920 2.7574 0.0000", "0.0000 0.0000 5.1846"], "supercell_matrix": [[3, -1, 1], [-2, -3, 2], [1, -2, -2]], "nearest_image_Å": 12.6, "means_over_directions_in_r²SCAN": {"optical_permittivity": 5.43, "static_permittivity": 9.95, "mean_longitudinal_optical_phonon_meV": 91}, "masses_of_one_band_and_valley_in_HSE06": {"electron": {"density_of_states": 0.2, "harmonic_mean": 0.2}, "hole": {"density_of_states": 1.4, "harmonic_mean": 0.51}}}, "notes_on_the_results": {"notes_with_values_in_HSE06_unless_they_name_another_method": ["In the search for starts this pair at -3 lay above its separated parts at every Fermi level, so there it isn't bound, and would last only while they can't move.", "In r²SCAN the level lies outside the gap, so one of the two charges would give up its carrier to a band."]}, "run_times": ["HSE06 relaxation and search for lower electronic states in our DFT code, 3 runs (156 atoms): 27 to 37 s each on one H100.", "HSE06 in our DFT code: both charges' relaxations, the points of both curves, and the searches for lower electronic states (156 atoms): 271 s on one H100.", "HSE06 relaxation of the perfect supercell, and band edges in the primitive cell, in our DFT code (156 atoms): 19 s on one H200.", "HSE06 electron–phonon couplings with the band edges in our DFT code (156 atoms): 152 s on one H100.", "DD-r²SCAN in our DFT code: both charges' relaxations, the points of both curves, and the searches for lower electronic states (156 atoms): 278 s on one H100.", "DD-r²SCAN relaxation of the perfect supercell, and band edges in the primitive cell, in our DFT code (156 atoms): 17 s on one H200.", "HISS in our DFT code: both charges' relaxations, the points of both curves, and the searches for lower electronic states (156 atoms): 321 s on one H100.", "HISS relaxation of the perfect supercell, and band edges in the primitive cell, in our DFT code (156 atoms): 28 s on one H200.", "r²SCAN in our DFT code: both charges' relaxations, the points of both curves, and the searches for lower electronic states (156 atoms): 1,133 s on 32 vCPUs (Intel Xeon 6975P-C).", "r²SCAN relaxation of the perfect supercell, and band edges in the primitive cell, in our DFT code (156 atoms): 12 s on one H200."]}